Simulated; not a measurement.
{"formula": "Cs5Sb2Br12", "space_group": "C2/m", "property": "electric field gradients and quadrupole couplings", "method": {"name": "r²SCAN+rVV10", "program": "dft", "known_error": "In our tests on 74 crystals, none a known magnet or with a U, 83 quadrupole couplings lay typically 10% from the measured ones, but small ones can be far off, and in four salts with nearly degenerate d orbitals Fe's Mössbauer splittings were mostly 1.6 to 3 times too large."}, "notes": ["The gradients are for atoms at rest. Vzz is the tensor's principal value of largest size. A coupling is the size of eQVzz/h, for the isotope's tabulated quadrupole moment Q (Stone, IAEA, INDC(NDS)-0833, 2021). A site's number counts its element's sites in the structure's order.", "Spin–orbit coupling is left out, which can move the gradients at and beside Sb. In our tests it moved some heavy elements' by next to nothing, and Bi's in Bi₂Se₃ by over half.", "The gradients are those of the magnetic state, whose order, uneven filling of the orbitals or slight distortion can give a site a gradient or an asymmetry that the structure's symmetry forbids. Where it makes a site's atoms differ, the largest is given. An NQR line leaves out the hyperfine field of that order, which would split it.", "The remaining notes are on the crystal's structure and ground state.", "Without a U, r²SCAN+rVV10 can turn an insulating oxide or halide with moments into a metal.", "r²SCAN+rVV10 can give a metal moments that are too large, or that the real one lacks, and can choose the wrong order."], "caution": "Some of these results are doubtful; see the notes after them.", "values": {"sites": {"Cs1": {"Vzz_1e21_V_per_m2": -8.82, "asymmetry": 0.21, "isotope": "133Cs", "quadrupole_coupling_size_MHz": 0.732, "highest_NQR_line_MHz": 0.156}, "Cs2": {"Vzz_1e21_V_per_m2": 4.17, "asymmetry": 0.41, "isotope": "133Cs", "quadrupole_coupling_size_MHz": 0.346, "highest_NQR_line_MHz": 0.073}, "Cs3": {"Vzz_1e21_V_per_m2": 3.78, "asymmetry": 0.2, "isotope": "133Cs", "quadrupole_coupling_size_MHz": 0.314, "highest_NQR_line_MHz": 0.067}, "Sb": {"Vzz_1e21_V_per_m2": -1.25, "asymmetry": 0.17, "isotope": "121Sb", "quadrupole_coupling_size_MHz": 16.4, "highest_NQR_line_MHz": 4.89}, "Br1": {"Vzz_1e21_V_per_m2": 25.2, "asymmetry": 0.03, "Vzz_axis": "along c (towards a neighbouring Sb)", "isotope": "79Br", "quadrupole_coupling_size_MHz": 188, "highest_NQR_line_MHz": 94.0}, "Br2": {"Vzz_1e21_V_per_m2": 34.5, "asymmetry": 0.1, "Vzz_axis": "along c (towards a neighbouring Sb)", "isotope": "79Br", "quadrupole_coupling_size_MHz": 258, "highest_NQR_line_MHz": 129}, "Br3": {"Vzz_1e21_V_per_m2": 30.1, "asymmetry": 0.11, "Vzz_axis": "towards a neighbouring Sb", "isotope": "79Br", "quadrupole_coupling_size_MHz": 224, "highest_NQR_line_MHz": 112}, "Br4": {"Vzz_1e21_V_per_m2": 29.6, "asymmetry": 0.02, "Vzz_axis": "towards a neighbouring Sb", "isotope": "79Br", "quadrupole_coupling_size_MHz": 221, "highest_NQR_line_MHz": 110}}}, "structure": {"cell": {"a": 21.936, "b": 7.714, "c": 10.751, "beta": 91.77}, "sites": [["Cs", "2a", 0, 0, 0], ["Cs", "4i", 0.3263, 0, 0.9905], ["Cs", "4i", 0.3303, 0, 0.5178], ["Sb", "4i", 0.1602, 0, 0.2486], ["Br", "4i", 0.1613, 0, 0.9861], ["Br", "4i", 0.1594, 0, 0.4989], ["Br", "8j", 0.0747, 0.2631, 0.236], ["Br", "8j", 0.248, 0.2561, 0.7476]], "relaxed_in": "r²SCAN+rVV10", "starting_structure": "a calculated one from the Alexandria database"}, "ground_state": {"method": "r²SCAN+rVV10", "program": "dft", "energy_above_hull_meV_per_atom": 78, "magnetic_order": "ferromagnetic", "kind_of_order_is_decided_in_this_method": false}, "notes_on_the_results": {"notes": ["By Löwdin's projections, Br2's p orbital along the axis of Vzz holds 1.57 electrons, and the two across it 1.89 each on average; Br3's p orbital along the axis of Vzz holds 1.61 electrons, and the two across it 1.88 each on average; Br4's p orbital along the axis of Vzz holds 1.61 electrons, and the two across it 1.86 each on average. These counts move charge from anions to cations, so they compare only between sites with like neighbours, and to about 0.03 electron. In our tests such counts followed large changes of a gradient, but not always those of about 10%.", "At Cs1, Cs2, Cs3 and Sb, a coarser mesh of k-points may change the gradient by up to a quarter, or by 0.04 × 10²¹ V/m² where it is small.", "The remaining notes are on the crystal's structure and ground state.", "The magnetic order is undecided, since the lowest states are too close to rank with confidence.", "By the formula's charges, its Sb has a partly filled s shell, so in the real crystal those ions may split into two valences, and have no moments. In our tests the lowest forms of BaBiO₃, SrBiO₃ and BiO₂ had two Bi sites and no moments."]}, "run_times": {"this_property": ["r²SCAN+rVV10 single point with electric field gradients, 2 runs (19 atoms, spin-polarised): 97 s (120 k-points) and 2.8 min (216 k-points) on 16 vCPUs (Intel Xeon).", "r²SCAN+rVV10 single point (19 atoms, 120 k-points, spin-polarised): 70 s on 16 vCPUs (AMD EPYC).", "Together these used 90 vCPU-minutes."]}}